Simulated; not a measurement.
{"formula": "Sn4As3", "space_group": "R-3m", "property": "the optical frequencies, with the atoms that move in each", "method": {"name": "lattice dynamics at Γ, starting from the crystal as relaxed in BLYP", "program": "our DFT code", "run_in": "BLYP", "as_run": ["Our DFT code calculated the vibrations at Γ by perturbation theory in BLYP, for the relaxed crystal."], "in_general": "The harmonic frequencies at the zone centre of the primitive cell are calculated in the ground state's own method and magnetic order, for a metal or an insulator. They leave out the longitudinal shift, anharmonicity and the rest of the zone, so they can't show that a crystal is stable. Against 15 or more crystals' measurements, r²SCAN's and HSE06's highest frequency was typically 2 or 3% off, more if soft. Our DFT code gives the force constants, or VASP the forces on displaced atoms, from which our own scripts take them. The scripts impose the crystal's symmetry and the acoustic sum rule, and find the modes."}, "notes": ["Our DFT code calculated the vibrations at Γ by perturbation theory in BLYP, for the relaxed crystal."], "caution": "Some of these results are doubtful; see the notes after them.", "structure": {"cell": {"a": 4.257, "c": 39.115}, "sites": [["Sn", "6c", 0, 0, 0.132], ["Sn", "6c", 0, 0, 0.2912], ["As", "3a", 0, 0, 0], ["As", "6c", 0, 0, 0.43]], "relaxed_in": "BLYP", "starting_structure": "a calculated one from the Materials Project"}, "values": {"lowest_optical_vibration_at_Γ_in_cm⁻¹": -19, "highest_vibration_at_Γ_without_the_longitudinal_shift_in_cm⁻¹": 158}, "notes_on_the_results": {"notes": ["Optical vibrations at Γ in cm⁻¹, each with the element that has the largest share of its kinetic energy: 19i (×2, 78% Sn), 30 (×2, 64% Sn), 36 (69% Sn), 57 (60% Sn), 60 (×2, 99% Sn), 93 (×2, 83% As), 107 (75% As), 109 (94% Sn), 137 (×2, 62% As), 142 (×2, 63% As), 155 (54% As), 158 (62% As).", "The lowest frequency is too near zero to tell whether the crystal would distort, since for such a vibration a real one under 20 cm⁻¹ can't be told from an imaginary one.", "By site, the lowest vibration's kinetic energy is 59% Sn2, 22% As2 and 18% Sn1.", "With an imaginary vibration, no element's frequency in step with its copies is given, nor the root mean square of all."], "on_the_method": {"caveats": ["The lowest frequency is too near zero to tell whether the crystal would distort, since for such a vibration a real one under 20 cm⁻¹ can't be told from an imaginary one."]}}, "run_times": {"this_calculation": ["Our DFT code, BLYP DFPT Γ-point phonons with their ground state (7 atoms, 432 k-points): 2.3 min on 16 vCPUs (AMD EPYC)."]}}